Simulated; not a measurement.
{"formula": "YCu2O4", "space_group": "C2/c", "property": "band gap", "method": {"name": "HSE06, without phonons or spin–orbit coupling", "program": "dft", "known_error": "In our tests on nine magnetic oxides of copper, HSE06's gap was always wider than the measured one, by 1.4 eV on average."}, "notes": ["HSE06's band edges were sought on its k-mesh, at points where the ground state's bands lie at or near their edges, and where its own levels pointed to a narrower gap. So a place that symmetry doesn't fix is usually taken from those bands, and is only rough.", "HSE06 can hold up moments and open a false gap in a compound of more than divalent copper that is really a metal.", "Coordinates of k are in the reciprocal axes of the conventional cell.", "The remaining notes are on the crystal's structure and ground state.", "r²SCAN can choose the wrong magnetic order, or give one to a crystal that really has none."], "structure": {"cell": {"a": 7.847, "b": 9.557, "c": 5.601, "beta": 133.7}, "sites": [["Y", "4e", 0, 0.3752, 0.25], ["Cu", "4a", 0, 0, 0], ["Cu", "4c", 0.25, 0.25, 0], ["O", "8f", 0.1536, 0.1785, 0.1951], ["O", "8f", 0.2104, 0.4251, 0.0997]], "relaxed_in": "r²SCAN", "starting_structure": "a calculated one from the Materials Project"}, "values": {"band_gap_eV": 1.84, "gap_type": "indirect", "valence_top_at": "near k = (0.37, 0.73, −0.1)", "conduction_bottom_at": "zone-boundary point k = (0, 1, 0)", "least_direct_gap_eV": 1.88, "least_direct_gap_at": "near k = (0.1, 1, 0.06)", "sizes_of_the_largest_moments_within_atomic_spheres_μB": {"Cu": 0.7}}, "ground_state": {"method": "r²SCAN", "program": "dft", "energy_above_hull_meV_per_atom": 0, "band_gap_eV": 0.39, "magnetic_order": "antiferromagnetic"}, "run_times": {"this_property": ["HSE06 single point with band energies (14 atoms, 48 k-points, bands at 4 k-points, spin-polarised): 2.6 min on 16 vCPUs (AMD EPYC)."]}}